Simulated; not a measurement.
{"formula": "BaB2S4", "space_group": "Cc", "property": "large polarons", "method": {"name": "r²SCAN, by Fröhlich's model and Feynman's solution of it, from the band masses, the Born charges and the vibrations at Γ", "program": "dft", "known_error": "In our tests on six simple semiconductors and halides, the electrons' coupling lay within 20% of the value that follows from measurements in five (listed by Devreese, arXiv:cond-mat/0004497) and was half of it in CuCl (whose measured phonon we took from memory), and holes, edges of d or f bands and compounds of Pb, Bi or Po weren't tested."}, "notes": ["Masses are in electron masses, at the polar phonons' energy from each band edge, and α is the Fröhlich coupling. The model leaves out short-range forces, which can trap a carrier whatever its α.", "Here k is in the reciprocal vectors of the cell that is given.", "The remaining notes are on the crystal's structure and ground state.", "The gap in r²SCAN is typically 20 to 30% too narrow, by our tests."], "structure": {"cell": {"a": 6.742, "b": 15.815, "c": 6.06, "beta": 110.28}, "sites": [["Ba", "4a", 0, 0.154, 0], ["B", "4a", 0.0717, 0.481, 0.9011], ["B", "4a", 0.3121, 0.1331, 0.5867], ["S", "4a", 0.1201, 0.2154, 0.537], ["S", "4a", 0.2487, 0.4876, 0.7144], ["S", "4a", 0.3169, 0.0498, 0.7939], ["S", "4a", 0.4776, 0.1351, 0.4041]], "relaxed_in": "r²SCAN", "starting_structure": "a measured one from the Crystallography Open Database"}, "values": {"electron_frohlich_coupling": 3.18, "electron_polaron_binding_meV": 74, "electron_polaron_mass_m_e": 2.4, "hole_frohlich_coupling": null, "hole_polaron_binding_meV": null, "hole_polaron_mass_m_e": null, "mean_longitudinal_polar_phonon_meV": 22}, "ground_state": {"method": "r²SCAN", "program": "dft", "energy_above_hull_meV_per_atom": 0, "magnetic_order": "none"}, "notes_on_the_results": {"notes": ["ε∞ is 4.54 and ε₀ is 8.97, and 1/ε∞ − 1/ε₀, as a mean over directions, is 0.109. The longitudinal polar modes that screen most lie between 12 and 82 meV. One mean stands for them only roughly.", "Electrons, at a point near k = (0.44, 0, −0.46): the conductivity mass is 1.1, and α uses ⟨√m⟩² = 1.2. Summed over the polar modes, α is 3.18, and with a mean phonon of 22 meV the length √(ħ/2mω) is 11.9 Å. The polaron is bound by 73.7 meV, and its mass is 2.4.", "Holes, at the zone-boundary point k = (0, 1, 0): the conductivity mass is 2.5, and α uses ⟨√m⟩² = 2.7. Summed over the polar modes, α is 4.75, and with a mean phonon of 22 meV the length √(ħ/2mω) is 8.0 Å. The polaron is bound by 112 meV, and its mass is 12. With the band's anisotropy, the coupling is taken to add to the polaron's mass as α = 5.34 would in a round band. By direction and band, the masses run from about 1.7 to 6.0 or more, so one mass stands for them only roughly. None of these numbers for the holes counts as a value, since in r²SCAN another valley, or a flat stretch of the band, lies within 0.05 eV of their edge, and the model leaves that out."]}, "run_times": {"this_property": ["r²SCAN DFPT Γ-point phonons, permittivity and Born charges with their ground state (14 atoms, 36 k-points, 48-point k-mesh for the field's response in a reduced basis): 6.8 min on 16 vCPUs (AMD EPYC).", "r²SCAN single point with band energies, 2 runs (14 atoms, 36 k-points): 14 s (bands at 105 k-points) and 20 s (bands at 197 k-points) on 16 vCPUs (AMD EPYC).", "r²SCAN single point with band energies, 4 runs (14 atoms, 36 k-points): from 10 s (bands at 1 k-point) to 23 s (bands at 15 k-points) on 4 vCPUs, summing to 64 s.", "Together these used 2.0 vCPU-hours."]}}